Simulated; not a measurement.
{"formula": "CrP4", "space_group": "C2/m", "property": "magnetic ground state among collinear orders", "method": {"name": "r²SCAN", "program": "dft", "known_error": "On metals of V to Ni other than oxides and halides in our tests, it told rightly whether a magnet has a net moment or is an antiferromagnet in 82 of 96, made strong magnets' net moments 14% too large on average, and gave moments to 13 of 22 that have no magnetic order. Its competing phases and elements may have used any of our builds. Put on one zero, their energies agreed within 0.13 meV per atom in nine of ten, but about one magnetic run in fifty ended in another state."}, "notes": ["The moments are spins alone, and a site's is that within a sphere whose radius is about 0.4 of its atom's shortest bond.", "A label such as P1 counts that element's sites, in the structure's order.", "r²SCAN puts the magnetic metals Cr, Fe and Co too low in energy beside many of their compounds, so one that has been made can seem unstable, most of all where that element is among its competing phases.", "Plain r²SCAN's moments in the antiferromagnetic metals that we tested were about right where the measured ones are large, but 1 to 2 μB too high where those are about 2 μB or less. Plain r²SCAN also gives moments, small or large, to many metals that have no magnetic order."], "caution": "Some of these results are doubtful; see the notes after them.", "values": {"magnetic_order": "antiferromagnetic", "kind_of_order_is_decided_in_this_method": false, "net_moment_μB_per_formula_unit": 0.0, "site_moments_μB": {"Cr": [2.07, -2.07], "P1": [0.05, -0.05], "P2": [0.04, -0.04]}, "list_of_orders": [{"order": "parallel spins", "energy_meV_per_magnetic_atom": 0}, {"order": "spins opposed in all of the Cr–Cr pairs at 3.40 Å, none at 3.60 Å and all at 4.89 Å", "energy_meV_per_magnetic_atom": 1.9}, {"order": "spins opposed in all of the Cr–Cr pairs at 3.40 Å, none at 3.60 Å and none at 4.89 Å", "energy_meV_per_magnetic_atom": 4.5}, {"order": "the ground state's order (spins opposed in none of the Cr–Cr pairs at 3.40 Å, none at 3.60 Å and all at 4.89 Å)", "energy_meV_per_magnetic_atom": 17.2}]}, "structure": {"cell": {"a": 9.699, "b": 3.61, "c": 4.85, "beta": 107.51}, "sites": [["Cr", "2a", 0, 0, 0], ["P", "4i", 0.2287, 0, 0.3439], ["P", "4i", 0.4379, 0, 0.2635]], "relaxed_in": "r²SCAN", "starting_structure": "a calculated one from the Alexandria database"}, "ground_state": {"method": "r²SCAN", "program": "dft", "energy_above_hull_meV_per_atom": 10}, "notes_on_the_results": {"notes": ["By their coarse meshes of k-points, the list's energies can be several meV off.", "The crystal's relaxation began in space group P-1 with 10 atoms in the primitive cell, and ended within 0.03 Å of the higher symmetry of space group C2/m.", "The crystal lies 10 meV per atom above another structure of this formula, one built by analogy with a form of MnP₄, in space group C2/c.", "The magnetic order is undecided, since the lowest states are too close to rank with confidence. One of them has a net moment of 2.0 μB per formula unit, and the values are for another. Spins are parallel out to 3.61 Å, and opposed in all of the Cr–Cr pairs at 4.85 Å and in all at 5.17 Å.", "This is the lowest state found from 31 collinear starts. The list's distances and energies, per Cr, are from rougher runs with fewer k-points, on one structure from earlier in the search, far from the final one. With the two compared states relaxed and with the full k-points, this state lies 1.1 meV per Cr below parallel spins. The list leaves out further states, from +56 up.", "This order ends lower than in the list, after a relaxation that strains the crystal by up to 3.1% and shifts atoms by up to 0.06 Å."]}}